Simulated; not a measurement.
{"subject": "Diffusion of one Ni adatom on α-quartz SiO₂(0001) with 9.7 geminal silanols per nm²", "series": ["Adatoms on α-quartz SiO₂(0001) with 9.7 geminal silanols per nm², in which the adatom changes"], "substrate": "The cell has H₂₈O₈₄Si₃₅ and one adatom, in 12.88 × 12.88 Å at 120°, and is 24.8 Å high. The slab was cut from the bulk crystal, with five planes of Si. Its lowest layers are held at the bulk's places, and their cut bonds are capped with OH. Its top was annealed with the learned potential PET-MAD-S 1.6, and r²SCAN+rVV10 then chose among several forms. Its lattice constants are r²SCAN+rVV10's. The clean slab was relaxed in each semilocal method, also from one random shake, which found nothing lower by over 0.02 eV.", "method": {"r²SCAN+rVV10": "Plane-wave PAW in the DFT code, with a cutoff of 570 eV (the middle of a smooth one), 2 × 2 k-points centred on Γ, Gaussian smearing of 0.01 eV extrapolated to zero, and a dipole correction. Spin is collinear, with a free moment. Each site and saddle is converged to 0.03 eV/Å on DFT's own forces, and each saddle's DFT curvature along its path is negative or nearly zero, unless a doubt says otherwise. Forces had an SCF tolerance of 1e-6 eV an atom, which is looser than the default. Each energy had the default, and the program's search for lower electronic states.", "rev-vdW-DF2": "Converged in the same way in the same cell, with a cutoff of 510 eV. Its points began at r²SCAN+rVV10's, and it had no search of its own for other sites or paths.", "PBEsol": "Converged in the same way in the same cell, with a cutoff of 510 eV. Its points began at r²SCAN+rVV10's, and it had no search of its own for other sites or paths.", "HSE06+D3(BJ)": "Single points on r²SCAN+rVV10's structures, at 510 eV, with the search for lower electronic states. D3 has its published weights, under which its coefficients can jump along a path, so the barriers are HSE06's without it. Only each route's highest saddle was repeated.", "search": "The learned potential PET-OMat-S v1.0.0, corrected to this case's 525 r²SCAN+rVV10 points, proposed the structures. From 14 unlike places it found 59 sites and traced 77 paths between sites. Exchange with the surface's atoms isn't covered. Every energy here is DFT's, but which sites a saddle joins, and the stability of each point in other directions, rest on that corrected potential. Two uncorrected potentials also relaxed starts on and between the surface's caps. DFT tried 4 proposals of theirs, which gave no site under the lowest until then. Routes that stop at a minimum beneath the surface weren't sought.", "left_out": "The energies have no zero-point or thermal part, and no spin–orbit coupling. The cell is neutral, and the surface has no defects but those named."}, "known_errors": ["Against 87 measured barriers on flat faces, mostly of metals, r²SCAN+rVV10's median error is 26% (0.08 eV), more often too high than too low, which misses our mark of 20%. Between cases that share an adatom or a substrate and differ by over 0.1 eV, it has the right order in 169 of 186 pairs, with a mean error of 47% of the mean difference. The measurements have errors too, and those of different laboratories sometimes differ severalfold. Only 9 of them aren't on metals (Ge(001), Si(001), TiO2(110), graphene), and there the median error is 31% (0.09 eV), or 26% in PBEsol.", "Against 26 measured adsorption energies of metal atoms, nearly all on metals, r²SCAN+rVV10's median error is 26% (0.53 eV; always guessing the measured median gives 15%), and it binds too strongly in 21. That misses our mark of 10%.", "A harder search from other starts, begun on another potential, was made for 19 random cases of this sort (4 slower ones, on the less symmetric faces above all, had not ended, and may do worse). It changed 1 of 18 barriers by over 0.03 eV (+0.12 eV), and 3 more had a value in only one of the searches. Rearranged structures are only met by chance, and it met one over 0.1 eV below the usual search's lowest in 4 of those cases. In one its lowest site was 0.1 eV (3%) lower.", "Thicker or wider slabs of this sort weren't tried with an adatom."], "meanings": "An adsorption energy is from the clean slab and the free atom, and is negative where the atom binds. A barrier for hopping is the highest saddle on the lowest route that was found from the adatom's lowest site to a copy of it, less that site's energy. A structure counts as rearranged, and not as a site, if an atom of the slab has left its place, or if the adatom lies over 2 Å below where it would touch the slab from above (by covalent radii). The capping O isn't counted in that height, so a site may lie between the caps or under them. At a site no such O has come off the slab. Hydrogen isn't counted in that height, and at a site the hydrogens may have turned, and one may have left its atom, by up to 4.2 Å.", "doubts": ["Some of these results are doubtful; see the notes after them."], "energies_eV": {"adsorption energy": {"r²SCAN+rVV10": -2.43, "rev-vdW-DF2": -2.432, "PBEsol": -2.904, "HSE06+D3(BJ)": -1.83}}, "not_found": ["r²SCAN+rVV10 has no barrier for hopping in the easiest direction, as its search ended with no route whose site and highest saddle it had both matched to converged ones."], "agreement_between_methods": ["The adsorption energy spans 1.074 eV among these 4 methods, or 45% of their mean size.", "They agree on the sign of each energy that more than one of them gives."], "sites_and_saddles_in_r²SCAN+rVV10": {"lowest site": {"nearest_neighbours_A": "1 H at 1.42, 1 O at 1.80, 1 O at 1.88", "height_over_the_clean_slab's_outermost_atom_A": -0.04, "most_displaced_atom_of_the_slab_but_any_H_that_keeps_its_bond": "H, by 1.39 Å, with its neighbours 1 Ni at 1.42 Å", "adatom's_Bader_charge_e": 0.72, "adatom's_Hirshfeld_moment_muB": 0.0, "highest_filled_and_lowest_empty_level_at_the_sampled_k_points_from_the_vacuum_eV": {"r²SCAN+rVV10": [-5.24, -3.02], "HSE06+D3(BJ)": [-6.65, -2.08]}, "atoms_around_the_adatom_A": "Ni 0.00 0.00 0.00; H 0.26 -1.06 0.90; O 1.74 0.43 -0.09; O -1.85 -0.36 -0.10; O -0.93 1.60 -1.38; H -2.09 -1.34 -0.10; Si -2.37 0.92 -0.97; Si 2.55 -0.65 -0.96; H 2.08 1.92 -0.05; O 1.64 -1.11 -2.25; O 0.05 -3.01 -1.46; Si 0.54 -2.17 -2.75; O -2.19 -2.93 -0.06; Si -0.43 2.49 -2.68; O 2.38 2.88 -0.11; O 3.24 -1.90 -0.18; O -3.24 1.92 -0.05; O -0.77 -1.49 -3.42; H 2.80 -2.75 0.00; O -3.14 0.56 -2.33; O 0.28 1.59 -3.81; O 3.88 0.10 -1.55; O 0.63 3.55 -2.11; Si -1.22 -3.88 -0.99"}}, "clean_surface": {"band_edges_on_a_Γ_centred_3x3_mesh_from_the_vacuum_eV": {"r²SCAN+rVV10": [-8.37, -1.91], "HSE06+D3(BJ)": [-9.29, -1.64]}, "the_same_at_the_k_points_of_the_adatom's_runs,_which_can_miss_the_edges": {"r²SCAN+rVV10": [-8.36, -1.91], "HSE06+D3(BJ)": [-9.28, -1.64]}}, "free_atom": {"moment_muB": {"r²SCAN+rVV10": 2.0, "rev-vdW-DF2": 2.0, "PBEsol": 2.0, "HSE06+D3(BJ)": 2.0}}, "notes_on_the_results": {"doubts": ["The search in r²SCAN+rVV10 stopped at its limit of paths or time, with rival routes untraced, so a barrier may be too high.", "At the lowest site one O–H bond has gone from 0.97 to 2.32 Å, with that H 1.42 Å from the adatom. So the adsorption energy includes a partial or whole reaction with the surface, and a hop may break and remake such bonds.", "For the free atom, the program warned in rev-vdW-DF2 that it couldn't confirm the electronic state as the lowest.", "For the lowest site, the program warned in HSE06+D3(BJ) that D3's coefficients switch near this geometry, which affects the adsorption energy."]}, "run_times": ["r²SCAN+rVV10 relaxation of a clean slab (147 atoms): 150 s on 16 vCPUs (AMD EPYC).", "search for sites and paths on the learned potential PET-OMat-S v1.0.0 (148 atoms): 1,941 s on 16 vCPUs (AMD EPYC).", "r²SCAN+rVV10 single points that steer the search in the DFT code, 71 runs (148 atoms): 140 to 3,692 s each on 16 vCPUs (AMD EPYC, AMD EPYC 9755, Intel Xeon, Intel Xeon 6975P-C, Intel Xeon Platinum 8488C).", "search for sites and paths on the learned potential PET-OMat-S v1.0.0, corrected to the DFT points so far, 12 runs (148 atoms): 3,713 to 14,256 s each on 16 vCPUs (AMD EPYC, Intel Xeon).", "r²SCAN+rVV10 points that settle a minimum, and its search for lower states, in the DFT code, 3 runs (148 atoms): 1,394 to 2,820 s each on 16 vCPUs (AMD EPYC, AMD EPYC 9755, Intel Xeon).", "r²SCAN+rVV10 points that settle a saddle, and its search for lower states, in the DFT code, 12 runs (148 atoms): 589 to 4,650 s each on 16 vCPUs (AMD EPYC, Intel Xeon).", "search for sites between the caps, on the learned potential PET-OMat-S v1.0.0 (148 atoms): 205 s on 16 vCPUs (AMD EPYC).", "search for sites between the caps, on the learned potential PET-MAD-S v1.6.0 (148 atoms): 125 s on 16 vCPUs (Intel Xeon).", "r²SCAN+rVV10 single points that steer the search in the DFT code, 62 runs (148 atoms): 16 to 58 s each on one H100.", "r²SCAN+rVV10 points that settle a minimum, and its search for lower states, in the DFT code, 7 runs (148 atoms): 59 to 135 s each on one H100.", "r²SCAN+rVV10 points that settle a saddle, and its search for lower states, in the DFT code, 21 runs (148 atoms): 38 to 551 s each on one H100.", "r²SCAN+rVV10 single point of a clean slab, with the search for lower states, in the DFT code (147 atoms): 100 s on 16 vCPUs (AMD EPYC).", "r²SCAN+rVV10 states of a free atom in the DFT code (1 atoms): 123 s on 8 vCPUs (AMD EPYC).", "r²SCAN+rVV10 single point of a clean slab, for its band edges, in the DFT code (147 atoms): 8 s on one H200.", "rev-vdW-DF2 relaxation of a clean slab, 2 runs (147 atoms): 79 to 175 s each on 16 vCPUs (AMD EPYC).", "rev-vdW-DF2 points that settle a minimum, and its search for lower states, in the DFT code, 2 runs (148 atoms): 55 to 60 s each on one H100.", "PBEsol relaxation of a clean slab, 2 runs (147 atoms): 68 to 172 s each on 16 vCPUs (AMD EPYC).", "PBEsol points that settle a minimum, and its search for lower states, in the DFT code, 2 runs (148 atoms): 36 to 45 s each on one H100.", "rev-vdW-DF2 single point of a clean slab, with the search for lower states, in the DFT code (147 atoms): 112 s on 16 vCPUs (AMD EPYC).", "rev-vdW-DF2 states of a free atom in the DFT code (1 atoms): 324 s on 8 vCPUs (AMD EPYC).", "PBEsol single point of a clean slab, with the search for lower states, in the DFT code (147 atoms): 172 s on 16 vCPUs (AMD EPYC).", "PBEsol states of a free atom in the DFT code (1 atoms): 27 s on 8 vCPUs (AMD EPYC).", "HSE06+D3(BJ) single point of a clean slab, with the search for lower states, in the DFT code (147 atoms): 44 s on one H100.", "HSE06+D3(BJ) states of a free atom in the DFT code (1 atoms): 253 s on 8 vCPUs (AMD EPYC).", "HSE06+D3(BJ) single point of a clean slab, for its band edges, in the DFT code (147 atoms): 13 s on one H100.", "HSE06+D3(BJ) single points, with the search for lower states, in the DFT code (148 atoms): 55 s on one H100."]}